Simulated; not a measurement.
{"formula": "Cs3AuSi4", "space_group": "Pmmn", "property": "refractive index and optical absorption", "method": {"name": "r²SCAN by independent particles, moved to HSE06's gap, without excitons, local fields, phonons or spin–orbit coupling", "program": "dft", "known_error": "In our tests on 54 crystals with direct gaps over 1.2 eV, it missed the refractive index measured below the gap by 3% on average, while Abbe numbers were about a quarter too high, and absorption near the edge was often only half the measured."}, "notes": ["If p, d or f levels of Au form a band edge, spin–orbit coupling mixes them, which can shrink the spread between polarisations.", "The onsets share the error of HSE06's gap. In our tests on 150 semiconductors to which it gave 1 to 4 eV, HSE06 missed the measured gap by 0.3 eV on average, and was up to about 1 eV too narrow in ionic ones.", "Coordinates of k are in the reciprocal axes of the conventional cell.", "The remaining notes are on the crystal's structure and ground state.", "In an intermetallic compound, boride, carbide or silicide of a transition metal, the gap in r²SCAN can be too wide as well as too narrow."], "caution": "Some of these results are doubtful; see the notes after them.", "values": {"refractive_index_at_long_wavelengths": 2.86, "electronic_permittivity": 8.36, "refractive_index_at_589_nm": 3.17, "refractive_index_at_589_nm_by_polarisation": {"along a": 2.86, "along b": 2.94, "along c": 3.7}, "birefringence_at_long_wavelengths": 0.888, "birefringence_at_589_nm": 0.841, "abbe_number": null, "onset_of_direct_absorption_at_1_per_μm_eV": 1.43, "onset_above_band_gap_eV": 0.14, "onset_of_direct_absorption_at_10_per_μm_eV": 1.6, "direct_absorption_at_589_nm_per_μm": 20, "efficiency_of_an_ideal_solar_cell_0.5_μm_thick_by_direct_absorption_percent": 28.7}, "structure": {"origin_choice": 2, "cell": {"a": 7.272, "b": 13.105, "c": 5.953}, "sites": [["Cs", "2a", 0.25, 0.25, 0.0661], ["Cs", "4e", 0.25, 0.0195, 0.6491], ["Au", "2b", 0.25, 0.75, 0.7984], ["Si", "4e", 0.25, 0.6525, 0.1642], ["Si", "4f", 0.5757, 0.25, 0.57]], "relaxed_in": "r²SCAN", "starting_structure": "a calculated one, made by putting other elements into a structure from the Materials Project or the Crystallography Open Database and relaxing it with the learned potential PET-OMat"}, "ground_state": {"method": "r²SCAN", "program": "dft", "energy_above_hull_meV_per_atom": 0, "magnetic_order": "none"}, "notes_on_the_results": {"notes": ["Every transition is moved up by 0.28 eV, which makes the least direct gap 1.43 eV, as in HSE06. The band gap in HSE06 is 1.29 eV, and without phonons nothing is absorbed between the two.", "The transition across r²SCAN's least direct gap, at a point near k = (0.33, 0.44, 0), is allowed: its Kane energy 2|p|²/m is 1.78 eV, as a mean over polarisations (0.63 along a, 0.02 along b and 4.7 along c). Several states lie at each end, and the Kane energy is summed over those at one end.", "Some polarisation reaches 1 per μm at 1.43 eV, and at 1.59 eV all of them do, a spread of 0.15 eV. By axis, it is first reached at 1.44 eV along a, 1.59 eV along b and 1.43 eV along c.", "Up to 8 eV, the mean ε₂, smoothed by 0.1 eV, has peaks of 6.9 at 2.0 eV and 11 at 3.4 eV.", "Light of 589 nm lies above the direct gap, so the index there is the real part of a complex one, which we haven't tested and which can change fast with the wavelength. The mean index doesn't rise from 656 nm to 486, where it is 3.38 and 2.88, so it has no Abbe number.", "The mean indices, the absorption, its onsets and the efficiency are from n and k averaged over the three principal polarisations, whose permittivities are the eigenvalues of the complex tensor. The electronic permittivity is the mean of those eigenvalues in the static limit, and so needn't be the mean index squared. At 589 nm the three polarisations have indices of 2.86, 2.94 and 3.70, and coefficients 4πk/λ of 4.3, 2.9 and 52 per μm. Where the polarisations differ much, a real film or powder can be far from their mean, depending on its grains' size and orientation.", "Sunlight (AM1.5G) offers 36.0 mA/cm² above the band gap of 1.29 eV, of which a film 500 nm thick on a mirror, with no reflection at its front, absorbs 31.3 by direct transitions. With only the radiative loss of a perfect absorber with that gap, a film's efficiency would be 28.7%.", "Spin–orbit coupling, which is left out, narrows the least direct gap by 0.09 eV, and may move the onsets by as much."]}, "run_times": {"this_property": ["HSE06 single point with band energies (16 atoms, 24 k-points, bands at 8 k-points): 16 s on 32 vCPUs (AMD EPYC).", "r²SCAN single point with independent-particle optics (16 atoms, 36 k-points, 18-point k-mesh for the optics, 159 bands, k·p interpolation between the k-points): 1.9 min on 4 vCPUs (Intel Xeon).", "r²SCAN single point with independent-particle optics (16 atoms, 36 k-points, 1 k-point for the optics, 27 empty bands): 32 s on 4 vCPUs (Intel Xeon).", "Together these used 18 vCPU-minutes."]}}